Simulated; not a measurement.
{"material": "amorphous Sn₆Se₉₄", "nominal_atomic_percent": {"Se": 94.0, "Sn": 6.0}, "how_its_cells_were_made": "A learned potential (a NEP) cooled 6 melts of about 100 atoms (starting temperature 1200 K) at 0.7 K/ps, under 0.3 GPa, and another, PET-MAD, annealed them. VASP, in r²SCAN+rVV10 without spin, then relaxed each glass's atoms and volume at 0 K. The melts were cooled under a load, which was chosen to bring six trial glasses near their measured densities. So fast a quench leaves more disorder than a real glass has, and the composition may really crystallise or unmix.", "cells": 6, "density": {"method": "The volume that VASP's r²SCAN+rVV10 gave after the learned potential's quench.", "known_error": "It was about 4% under the measured density in 32 chalcogenide glasses and films.", "g_per_cm3": 4.34}, "thermal_conductivity": {"method": "Calculated by the harmonic theory of Allen and Feldman, in r²SCAN+rVV10 without spin, by our plane-wave PAW DFT code. That relaxed each cell's atoms again at its volume, to 0.003 eV/Å, and found its force constants by perturbation theory, at 300 eV and Γ. They were interpolated to 4×4×4 wavevectors, with the long-ranged forces of the Born charges. A mode's diffusivity sums its couplings to the others by the heat flux, and we gave that sum's delta function a Gaussian's standard deviation of 0.33 to 0.34 meV, which is four spacings of the lower half of the modes. The modes have Bose–Einstein statistics, and the structure is frozen at every temperature. Anharmonicity, the long free paths of sound waves, any electrons' heat and a film's interfaces are left out.", "known_error": "It usually reads low, and it failed its check on changes. For about 35 chalcogenide glasses and films at room temperature, it gave a median of about 0.75 of the measured value, and 0.6 to 1.15 for eight in ten. Most bulk selenides read about 0.7, as did Ge₂Sb₂Te₅, the best-measured film, while one laboratory's films and two Te-rich glasses mostly read high. It followed the changes among bulk Ge–Ga–Se glasses, but among like tellurides it did worse than assuming none. Other temperatures are unchecked, and many such glasses soften or crystallise below 600 K.", "numerical_tests": "In tests on about ten chalcogenide cells, another k-point moved the value at 300 K by up to 4%, and the recommended 500 eV by about 1% at most. Leaving out the Born charges' forces lowered it by 2 to 6%. VASP's force constants, with our own sum, gave 7% more in one cell. Twice the atoms moved GeSe₂'s by −1 ± 3%.", "cautions": ["Some of these results are doubtful; see the notes after them."], "at_300_k_w_per_m_k": 0.128, "its_standard_error_over_the_cells": 0.004, "by_cell_at_300_k_w_per_m_k": {"1": 0.135, "2": 0.118, "3": 0.123, "4": 0.126, "5": 0.142, "6": 0.123}, "thermal_diffusivity_at_300_k_mm2_per_s": 0.1, "by_temperature_w_per_m_k": {"100 K": 0.119, "150 K": 0.124, "200 K": 0.126, "250 K": 0.127, "300 K": 0.128, "400 K": 0.128, "500 K": 0.129, "600 K": 0.129}, "notes_on_the_results": {"cautions": ["In cells 3, 4 and 6, some interpolated modes away from Γ are imaginary, and are left out."]}}, "minimum_thermal_conductivity": {"method": "Cahill and Pohl's formula, for comparison, with the speeds of sound from Voigt's averages of VASP's r²SCAN+rVV10 elastic constants. For those a learned potential proposed how the ions follow a strain.", "known_error": "It reads high. For about 35 chalcogenides, the value at 300 K was a median 1.3 times the measured one, and 1.1 to 2.1 for eight in ten. Such cells' Young's moduli average about 14% under the measured ones, so the speeds are probably a little low.", "longitudinal_and_transverse_speeds_km_per_s": [1.96, 1.03], "at_300_k_w_per_m_k": 0.22, "at_high_temperature_w_per_m_k": 0.23}, "thermodynamics": {"method": "Our harmonic sums over the same r²SCAN+rVV10 modes of our DFT code, at constant volume.", "known_error": "They weren't checked against measurements. They leave out anharmonicity, expansion, the glass transition and the configurational entropy.", "heat_capacity_j_per_g_k": {"100 K": 0.224, "150 K": 0.261, "200 K": 0.278, "250 K": 0.288, "300 K": 0.293, "400 K": 0.299, "500 K": 0.302, "600 K": 0.303}, "vibrational_entropy_at_300_k_j_per_k_and_mole_of_atoms": 44.9, "zero_point_energy_mev_per_atom": 23.9}, "vibrations": {"method": "Our sums over the same harmonic r²SCAN+rVV10 modes and Allen–Feldman diffusivities of our DFT code, with the cells pooled. A participation ratio is 1 where all atoms share a mode's energy equally.", "known_error": "They weren't checked against measurements. In four cells of various glasses, VASP's wavenumbers agreed within about 5 cm⁻¹ (root mean square). So small a cell describes the lowest band poorly, and overstates a localised mode's participation ratio.", "columns": ["per cent of the modes", "their mean diffusivity in mm²/s", "per cent of the conductivity at 300 K", "their mean participation ratio at Γ", "per cent of the infrared intensity at Γ, by the Born charges of every cell"], "by_wavenumber_per_cm": {"0 to 20": [4.3, 0.35, 15.5, 0.44, 0.4], "20 to 40": [11.7, 0.23, 27.9, 0.5, 1.9], "40 to 60": [12.8, 0.166, 22.1, 0.49, 3.4], "60 to 80": [11.3, 0.123, 14.3, 0.44, 5.8], "80 to 100": [9.4, 0.089, 8.6, 0.37, 6.3], "100 to 120": [8.7, 0.054, 4.8, 0.28, 5.8], "120 to 140": [5.5, 0.027, 1.5, 0.17, 3.5], "140 to 160": [1.3, 0.009, 0.1, 0.08, 1.7], "160 to 180": [2.0, 0.003, 0.1, 0.05, 2.5], "180 to 200": [0.9, 0.012, 0.1, 0.05, 5.9], "200 to 220": [6.4, 0.02, 1.2, 0.13, 24.7], "220 to 240": [7.9, 0.024, 1.8, 0.16, 20.9], "240 to 260": [9.3, 0.016, 1.4, 0.14, 11.2], "260 to 280": [7.5, 0.01, 0.7, 0.09, 5.0], "280 to 300": [1.1, 0.001, 0.0, 0.03, 1.0]}}, "dielectric_response": {"method": "Perturbation theory in r²SCAN+rVV10 by our DFT code, on one shifted k-point, with the ions' part from the harmonic modes at Γ. One soft mode can dominate that part in a cell, so these are medians over every cell.", "known_error": "These weren't checked against measurements, and defect levels in a quenched cell's gap can inflate them. In 99 chalcogenide cells the electronic constant was a median 6% above that of a method in VASP, and the static one 9%. In cells 3 and 5, the program warned that the k-points may be too few for this response.", "electronic_dielectric_constant": 7.55, "static_dielectric_constant": 9.55, "mean_born_charges_e": {"Se": -0.18, "Sn": 2.78}}, "run_times": ["r²SCAN+rVV10 relaxation, perturbation theory with a field and Allen–Feldman sums in our DFT code, 6 runs (100 atoms): 1,072 to 1,351 s each on 16 vCPUs (AMD EPYC)."]}